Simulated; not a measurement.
{"formula": "ScCoSn4", "space_group": "I4/mcm", "property": "plasma frequency and Fermi velocity", "method": {"name": "r²SCAN", "program": "The DFT code and BoltzTraP2 26.3.1", "known_error": "In our tests on 28 metals, its plasma frequencies missed the measured ones by 13% in the median and were mostly too high, most of all in the magnets Fe and FeSn, at 1.7 and 2.6 times the measured."}, "notes": ["BoltzTraP2 interpolated the bands from 520 irreducible k-points. The sums over the Fermi surface are at 300 K, without spin–orbit coupling. The plasma frequency is Drude's, unscreened. All electrons are taken to have one mean free path λ, which isn't calculated. Correlations that make electrons heavier are left out.", "These are the figures of the magnetic order that is given, and can change much with that order.", "The remaining notes are on the crystal's structure and ground state.", "r²SCAN puts the magnetic metals Cr, Fe and Co too low in energy beside many of their compounds, so one that has been made can seem unstable, most of all where that element is among its competing phases. r²SCAN puts grey tin, the reference for Sn, about 0.1 eV per atom too far below white tin, the metal (against the real difference in Mehl et al., arXiv:2010.07168). So a metal's formation energy can be about 0.1 eV too high for each Sn atom, as our fit to measured intermetallics also finds, with a wide scatter. That changes its energy above the hull only where elemental Sn is a competing phase."], "caution": "The crystal's structure or ground state is in some doubt; see the notes after the results.", "values": {"plasma_frequency_eV": 2.71, "rms_fermi_velocity_1e5_m_per_s": 3.9, "resistivity_times_mean_free_path_1e-16_ohm_m2": 28.4, "lowest_plasma_frequency_eV": 2.69, "highest_plasma_frequency_eV": 2.76, "resistivity_times_mean_free_path_along_best_axis_1e-16_ohm_m2": 27.0, "resistivity_times_mean_free_path_along_worst_axis_1e-16_ohm_m2": 31.7}, "structure": {"cell": {"a": 6.412, "c": 12.698}, "sites": [["Sc", "4c", 0, 0, 0], ["Co", "4a", 0, 0, 0.25], ["Sn", "16l", 0.1663, 0.6663, 0.147]], "relaxed_in": "r²SCAN", "starting_structure": "a calculated one from the Alexandria database"}, "ground_state": {"method": "r²SCAN", "program": "dft", "energy_above_hull_meV_per_atom": 115, "magnetic_order": "antiferromagnetic", "kind_of_order_is_decided_in_this_method": false}, "notes_on_the_results": {"notes": ["The plasma frequency is 2.69 eV in the ab plane and 2.76 along c, with a root mean square of 2.71. On their own k-mesh, these sums have 0.40 states per eV and atom at the Fermi level.", "The resistivity times λ is 27.0 × 10⁻¹⁶ Ω m² in the ab plane and 31.7 along c, with a harmonic mean of 28.4.", "The remaining notes are on the crystal's structure and ground state.", "The magnetic order is undecided, since the lowest states are too close to rank with confidence. Only some starts reach its moments, and DFT often gives such a metal moments that the real one lacks, so this one's may not be real."]}, "run_times": {"this_property": ["r²SCAN single point with band energies, 7 runs (12 atoms, 392 k-points, spin-polarised): from 30 s (bands at 38 k-points) to 2.0 min (bands at 520 k-points) on 16 vCPUs, summing to 8.7 min.", "BoltzTraP2, band interpolation and Boltzmann transport, 4 runs (12 atoms, 12 bands): from 3 s (38 irreducible k-points) to 9 s (520 irreducible k-points) on 4 vCPUs, summing to 21 s.", "Together these used 2.3 vCPU-hours."]}}